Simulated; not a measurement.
{"film": "amorphous Ga–Zn oxide (Ga:Zn = 1:5)", "defect": "an oxygen vacancy", "method": "Plane-wave PAW DFT in VASP 6.6.1, with the potentials In_d, Ga_d_GW, Zn, O and H, at 450 eV, in a periodic amorphous cell of about 72 metal atoms, made self-consistent at the one k-point (¼, ¼, ¼). Each run begins with a rough one in PBEsol, which in a charged cell gives a BRMIX warning, as it starts from neutral atoms. Every run is a single point at a structure that r²SCAN relaxed in our DFT code, in a cell that a learned potential had quenched. A defect's structure is a minimum from a search about one site. It needn't be the lowest there, nor its charge the stable one. The cell has one defect for about 100 O, and a uniform background cancels any charge. Its O are matched to the perfect film's by the least movement, which also names any vacant site, and a distance from the defect is from the nearest of that site and its H. r²SCAN and LAK are meta-GGAs, and HSE06 is a screened hybrid. A hyperfine coupling, as ESR or ENDOR sees it, is between the cell's one unpaired electron and a nucleus, with the atoms at rest, scalar relativity and no spin–orbit coupling. It has an isotropic (Fermi contact) part and a dipolar one, and its principal values include both. The core's polarisation is included for O, and left out for the metals. The nuclear g-factors are 5.586 for ¹H, −0.758 for ¹⁷O, 1.231 for ¹¹⁵In, 1.344 for ⁶⁹Ga and 0.350 for ⁶⁷Zn, from PySCF's table. An atom's spin is that within its own sphere, so the atoms' spins add up to less than one, and H's small sphere holds only about 37% of a neutral H atom's. The spread is the share of the atoms over which the spin lies, by the participation ratio of their spins' sizes. The pattern's standard deviation is that in field of all the ESR lines together, resolved splittings included, from the couplings of all the cell's In, Ga and H, taken as those isotopes, over all directions, at a g of 2 and in a much greater field. It isn't one line's width, and where one nucleus gives most of it, ESR may see separate lines. In, Ga and Zn count as bonded to O within 2.65, 2.35 and 2.5 Å, and to H within 2.45, 2.2 and 2.25, and H to O within 1.3.", "film's_making": "The film is modelled by 7 cubic, periodic and stoichiometric cells of 150 atoms, with no surface and no hydrogen of their own. A learned potential cooled each from a melt, at 30 K/ps from 1,900 to 700 K, at no pressure. Most compositions were cooled more slowly, but those like this one then tend to crystallise. 1 more of this film's cells was dropped for beginning to crystallise. r²SCAN relaxed the cells to zero pressure, though a cube keeps a shear stress of about 1 GPa, and aged them: it put a vacancy (neutral, and +2) or a proton at each O, or a hydride beside each metal atom, relaxed, undid that and relaxed again, and kept any form that was over 0.04 eV lower with no O–O or metal–metal bond. A wider search can still find lower ones. A sputtered or ALD film isn't made so, and its structure may differ.", "known_errors": "Such a form is almost never the stable one, and many sites have none. Of about 2,100, 99% lay over the mean of the two neighbouring charges in HSE06, and a neutral H atom by 1.7 to 3.2 eV. In eight small radicals in r²SCAN, each element's largest principal values were on average within 3% of those of PySCF with all electrons. In another, whose spin lies in a p orbital of O, r²SCAN's isotropic part there was 50% too large, and HSE06's 4%. At a Zn with spin in its d shell, the core's term that is left out can exceed the isotropic coupling. In six defects' cells in r²SCAN, four k-points moved the largest isotropic coupling by at most 3%, though in three the gap closed, so a larger cell, which wasn't tried, might not hold the electron so. LAK's and HSE06's values are at r²SCAN's structure, and would differ at their own. No second code has repeated a film.", "lab_check": "Against the largest principal values at ten nuclei, of interstitial Zn in ZnSe, H in CaF₂, muonium in MgO and the radicals ZnH, GaO and InO, HSE06's median miss was 5%, with eight within 30%, which passes our bars of 15% and three quarters. r²SCAN's was 5%, and LAK's 6%. But the only Ga and In among them, in GaO and InO, were 46 and 68% too small in HSE06, 30 and 44% in r²SCAN, and 10 and 12% in LAK. We found no measured coupling of a vacancy, or in a film.", "series": "Hyperfine couplings: oxygen vacancies in amorphous Ga–Zn oxide (Ga:Zn = 1:5)", "cell": {"name": "cell 3, site 146", "atoms_with_no_defect": "Ga12 Zn60 O78", "side_Å": 12.41, "film's_density_g/cm³": 5.27}, "charge": "+1", "metals_about_the_vacant_site_in_the_perfect_film": "GaZn3", "atoms_within_4_Å_of_the_defect_or_described_below,_by_their_numbers_in_this_cell,_xyz_in_Å": "the vacant site: 0.00 0.00 0.00; Ga 11: 0.50 1.63 -0.18; Zn 67: 1.60 -1.04 -0.22; Zn 66: -1.22 0.33 1.78; O 140: -1.05 1.89 -1.13; Zn 27: -1.20 0.46 -2.36; O 104: 0.69 -2.52 -1.10; O 77: 0.86 2.33 1.46; O 105: 0.24 -0.07 2.89; O 80: 1.83 1.88 -1.42; Zn 35: 2.15 -0.19 2.45; O 101: 2.20 -1.94 1.45; O 93: -2.52 1.65 1.44; O 121: 2.87 -0.53 -1.61; O 100: -2.49 -0.99 -2.01; O 98: 0.17 -0.22 -3.46; Zn 52: 1.84 0.68 -2.94; Zn 60: -2.92 2.10 -0.45; Zn 48: 0.56 -2.06 -2.97; Zn 25: -0.71 -3.63 -0.29; Zn 46: 3.65 1.10 -0.59; O 86: 3.53 0.71 1.40; O 146: -2.39 -0.78 2.94; Zn 15: 0.48 1.85 3.45; O 145: -2.39 -3.14 0.44", "about_this_form": ["This form is a minimum in r²SCAN, but not in HSE06. Relaxing it in HSE06 in our DFT code led to another structure, with a move of 1.0 Å and a formation energy about 0.9 eV lower. All values here, HSE06's included, are at r²SCAN's structure.", "This form is a separate and much higher structure, and not the next lower charge's form with one electron fewer."], "electrons": "one more than O²⁻, OH⁻, H⁻ and H₂ need", "spin's_spread": {"r²SCAN": 0.076, "LAK": 0.074, "HSE06": 0.064}, "atom_with_the_most_spin_in_its_sphere": {"r²SCAN": "Ga 11", "LAK": "Ga 11", "HSE06": "Ga 11"}, "nuclei,_which_are_any_H_and_the_atoms_with_the_most_spin_or_contact_density": [{"nucleus": "⁶⁹Ga of atom 11", "neighbours": "O at 1.82, 1.84 and 1.84 Å; nearest metal Zn at 2.88 Å", "from_the_defect_Å": 1.71, "in_the_perfect_film": "O at 1.82, 1.85, 1.86 and 1.95 Å; nearest metal Zn at 2.74 Å", "moved_from_there_Å": 0.28, "spin_in_s,_p_and_d": {"r²SCAN": "0.025 0.056 0.017", "LAK": "0.025 0.058 0.017", "HSE06": "0.028 0.063 0.019"}, "isotropic_coupling_MHz": {"r²SCAN": 454, "LAK": 445, "HSE06": 503}, "principal_values_MHz": {"r²SCAN": [406, 411, 544], "LAK": [394, 397, 545], "HSE06": [452, 456, 601]}}, {"nucleus": "⁶⁷Zn of atom 67", "neighbours": "O at 1.95, 1.96 and 1.99 Å; nearest metal Zn at 2.86 Å", "from_the_defect_Å": 1.92, "in_the_perfect_film": "O at 1.95, 1.97, 1.98 and 1.99 Å; nearest metal Zn at 2.86 Å", "moved_from_there_Å": 0.11, "spin_in_s,_p_and_d": {"r²SCAN": "0.038 0.044 0.008", "LAK": "0.038 0.046 0.007", "HSE06": "0.041 0.047 0.007"}, "isotropic_coupling_MHz": {"r²SCAN": 171, "LAK": 163, "HSE06": 175}, "principal_values_MHz": {"r²SCAN": [161, 163, 188], "LAK": [153, 154, 182], "HSE06": [166, 167, 194]}}, {"nucleus": "¹⁷O of atom 77", "neighbours_(and_how_many_O_each_metal_has)": "Ga at 1.82 Å (3 O), Zn at 1.93 Å (4 O), Zn at 2.09 Å (4 O)", "from_the_defect_Å": 2.88, "in_the_perfect_film": "Ga at 1.82 Å (4 O), Zn at 1.92 Å (4 O), Zn at 2.04 Å (4 O)", "moved_from_there_Å": 0.12, "spin_in_s,_p_and_d": {"r²SCAN": "0.003 0.076 0.000", "LAK": "0.004 0.076 0.000", "HSE06": "0.004 0.075 0.000"}, "isotropic_coupling_MHz": {"r²SCAN": -27.6, "HSE06": -27.0}, "principal_values_MHz": {"r²SCAN": [-12.1, -12.4, -58.3], "LAK": [-15.7, -16.1, -59.2], "HSE06": [-11.6, -11.7, -57.7]}}, {"nucleus": "¹⁷O of atom 140", "neighbours_(and_how_many_O_each_metal_has)": "Ga at 1.84 Å (3 O), Zn at 1.89 Å (4 O), Zn at 2.01 Å (4 O), Zn at 2.41 Å (4 O)", "from_the_defect_Å": 2.44, "in_the_perfect_film": "Ga at 1.86 Å (4 O), Zn at 2.00 Å (4 O), Zn at 2.01 Å (4 O), Zn at 2.16 Å (4 O)", "moved_from_there_Å": 0.27, "spin_in_s,_p_and_d": {"r²SCAN": "0.003 0.062 0.000", "LAK": "0.003 0.064 0.000", "HSE06": "0.003 0.061 0.000"}, "isotropic_coupling_MHz": {"r²SCAN": -25.6, "LAK": -27.8, "HSE06": -25.8}, "principal_values_MHz": {"r²SCAN": [-13.1, -13.3, -50.4], "LAK": [-15.7, -15.9, -51.8], "HSE06": [-13.0, -13.5, -50.9]}}, {"nucleus": "⁶⁷Zn of atom 66", "neighbours": "O at 1.88, 1.88 and 1.99 Å; nearest metal Zn at 2.76 Å", "from_the_defect_Å": 2.18, "in_the_perfect_film": "O at 1.96, 1.97, 1.99 and 1.99 Å; nearest metal Zn at 2.83 Å", "moved_from_there_Å": 0.29, "spin_in_s,_p_and_d": {"r²SCAN": "0.003 0.009 0.011", "LAK": "0.001 0.009 0.012", "HSE06": "0.003 0.010 0.009"}, "isotropic_coupling_MHz": {"r²SCAN": 11.8, "LAK": 2.4, "HSE06": 11.9}, "principal_values_MHz": {"r²SCAN": [7.7, 11.4, 16.3], "LAK": [1.9, -2.0, 7.4], "HSE06": [8.0, 11.1, 16.6]}}, {"nucleus": "⁶⁷Zn of atom 27", "neighbours": "O at 1.89, 1.89, 1.97 and 2.27 Å; nearest metal Zn at 2.52 Å", "from_the_defect_Å": 2.69, "in_the_perfect_film": "O at 1.92, 1.94, 2.01 and 2.02 Å; nearest metal Ga at 2.74 Å", "moved_from_there_Å": 0.73, "spin_in_s,_p_and_d": {"r²SCAN": "-0.002 -0.002 0.002", "LAK": "-0.002 -0.002 0.002", "HSE06": "-0.001 -0.001 0.002"}, "isotropic_coupling_MHz": {"r²SCAN": -6.7, "LAK": -7.5, "HSE06": -6.2}, "principal_values_MHz": {"r²SCAN": [-6.2, -6.7, -7.2], "LAK": [-7.0, -7.6, -8.0], "HSE06": [-5.7, -6.2, -6.6]}}], "ESR_pattern's_standard_deviation_mT": {"whole": {"r²SCAN": 18.3, "LAK": 18.0, "HSE06": 20.3}, "without_the_nucleus_that_adds_most": {"r²SCAN": 0.3, "LAK": 0.2, "HSE06": 0.2}}, "run_times": ["r²SCAN single point with spin, and hyperfine couplings, in VASP (149 atoms): 1,397 s on 16 vCPUs (AMD EPYC).", "LAK single point with spin, and hyperfine couplings, in VASP (149 atoms): 818 s on 16 vCPUs (AMD EPYC).", "HSE06 single point with spin, and hyperfine couplings, in VASP (149 atoms): 3,975 s on 32 vCPUs (AMD EPYC)."]}